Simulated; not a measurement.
{"formula": "TaPd", "space_group": "P4/nmm", "property": "dilute substitutional solute", "of": {"solute": "Ba"}, "method": {"name": "r²SCAN supercell, relaxed in a fixed cell and corrected for its strain", "program": "dft", "known_error": "In pure non-magnetic metals, plain r²SCAN missed 22 measured heats of solution by 0.13 eV on average and up to 0.5, 32 changes of volume by 0.6 Å³ and up to 3.8, with transition metals' the worst, and 18 bindings with a vacancy by 0.07 eV and up to 0.2, and all three heats at saturation were 0.3 to 0.7 eV too high; no compound was checked."}, "notes": ["One atom of Ba took the place of one of Ta or Pd in a supercell of 48 atoms that repeats every 9.5 Å, and the atoms were relaxed in the fixed cell. Each of two unlike sites was calculated.", "The values leave out spin–orbit coupling."], "values": {"replaces": "Ta", "heat_of_solution_from_its_element_eV": 3.89, "chemical_potential_of_the_replaced_atom_for_that_heat_from_its_element_eV": -0.13, "heat_of_solution_at_saturation_eV": 4.52, "change_of_volume_Å3_per_solute_atom": 13.3}, "structure": {"origin_choice": 2, "cell": {"a": 3.287, "c": 6.068}, "sites": [["Ta", "2c", 0.25, 0.25, 0.1446], ["Pd", "2c", 0.25, 0.25, 0.6307]], "relaxed_in": "r²SCAN", "starting_structure": "a calculated one from the Materials Project"}, "ground_state": {"method": "r²SCAN", "program": "dft", "energy_above_hull_meV_per_atom": 0, "magnetic_order": "none"}, "notes_on_the_results": {"notes": ["Its heat of solution on Ta is 3.89 eV, counted from bcc Ba (space group Im-3m). That is for the growth of the host that favours the solute most, with a chemical potential, counted from the element at 0 K, of −0.13 eV for Ta, in equilibrium with solid TaPd₂ from the Materials Project. The heat would be 4.58 eV on Pd, in the growth that favours each. So those differences needn't be site preferences. The Ba prefers the site of Ta to that of Pd by 0.77 eV where the host is grown poorest in Ta, and the site of Ta to that of Pd by 0.62 eV where it is poorest in Pd. At saturation the heat on Ta is 4.52 eV, with chemical potentials, counted from the elements at 0 K, of −0.56 eV for Ba and −0.05 eV for Ta, in equilibrium with solid BaPd₂ from the Materials Project and solid Ta₂Pd from OQMD. That heat depends on how stable solid Ta₂Pd really is, for which only a predicted structure was used. The higher the heat at saturation, the less dissolves.", "With the Ba on Ta, relaxing moves the nearest atoms: 6 Pd by between 0.01 Å inwards and 0.21 Å outwards; 4 Ta by 0.03 Å outwards on average. The Ba ends 0.26 Å off the site, and as nearest neighbours has 6 Pd at 2.78 to 3.37 Å and 7 Ta at 3.09 to 3.34 Å. By the cell's stress and the host's bulk modulus, each atom of Ba would swell the crystal by 13.3 Å³, or 81% of a mean atom's volume. For the fixed cell's strain, 0.10 eV has been taken off its energy there. For a large misfit, larger cells changed the heats by up to 0.2 eV in our three tests, and may change them by more. This state has no moments, and no run started with one on the solute.", "On Pd the Ba would change the volume by +14.7 Å³, and has 8 Pd at 2.87 to 3.37 Å and 6 Ta at 2.93 to 3.35 Å.", "No site between the atoms was calculated. Each cell was relaxed again after the Ba had been pushed 0.3 Å off its place, so that no symmetry could hold it. That gained no more than 0.02 eV. A lower form may still have been missed. Zero-point motion and the entropy of vibrations are left out."]}, "run_times": {"this_property": ["Choice of a supercell: 3 s on 16 vCPUs (AMD EPYC).", "r²SCAN single point (4 atoms, 2,160 k-points): 37 s on 4 vCPUs (AMD EPYC 9R45).", "r²SCAN single point, 6 runs: from 19 s (4 atoms, 2,160 k-points) to 2.8 min (48 atoms, 180 k-points) on 16 vCPUs (AMD EPYC), summing to 7.9 min.", "r²SCAN relaxation in a fixed cell, 6 runs (48 atoms, 24 k-points): from 37 s (4 steps) to 85 s (7 steps) on 16 vCPUs (AMD EPYC), summing to 5.8 min.", "Together these used 3.7 vCPU-hours.", "Its runs, timed or not, include those on the perfect crystal, but not any shared ones behind its elements' energies and its competing phases."]}}